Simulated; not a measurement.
{"formula": "BiSb3Te6", "space_group": "Cm", "property": "point defect", "of": {"defect": "Bi vacancy"}, "method": {"name": "HSE06 supercell at one k-point, with the atoms held where r²SCAN+rVV10 left them after a search in PBEsol, and corrected for its size", "program": "VASP 6.6.1, with our DFT code for the band gap and the permittivities, our DFT code for the step to the valence-band top, and pydefect 0.10.1 for the correction", "known_error": "This sort of defect wasn't checked systematically, but donors' levels deeper than 0.1 eV were 0.3 eV from measured ones on average, and anion vacancies' 0.5 eV. Any check of this hybrid's levels against measurement, here or in the notes, used r²SCAN's step from the supercell's highest filled level to the valence-band top. None was repeated with the hybrid's own step, which is used here. That step is calculated in our DFT code, and is taken to be the same in VASP. At its one k-point the perfect supercell has relaxed to a structure that differs by 0.06 Å (root mean square) from the crystal's own cell. The band edges are that cell's, and the supercell's may differ, so the levels' places in the gap are less sure."}, "notes": ["At a charge of −1 or above, the vacancy's holes can bond the anions around it in many ways. So further starting structures brought those anions together, or moved one towards the empty site. The most promising new structures, if any, were also relaxed in r²SCAN+rVV10, and count where it finds them clearly lower. A still lower one isn't ruled out.", "A shallow level's depth isn't the hybrid's own, since the model takes its mass and permittivity from the study in r²SCAN.", "The remaining notes are on the crystal's structure and ground state.", "The ground state's two gaps alone don't show whether spin–orbit coupling has inverted the bands.", "Without spin–orbit coupling, the gap in r²SCAN+rVV10 of a compound of Pb, Bi or Po can be far wider than the real one, as it is in PbTe and Bi₂Te₃.", "With spin–orbit coupling a gap in r²SCAN+rVV10 is usually too narrow, unless the bands are inverted, so it needn't be nearer the real one than the gap without."], "caution": "Some of these results are doubtful; see the notes after them.", "values": {"host_band_gap_eV": 0.52, "stable_charges": [0, -1, -2, -3], "further_charges_may_be_stable": true, "transition_levels": [{"charges": "0/-1", "above_valence_band_eV": 0.0, "below_conduction_band_eV": 0.52, "kind": "shallow acceptor"}, {"charges": "-1/-2", "above_valence_band_eV": 0.0, "below_conduction_band_eV": 0.52, "kind": "shallow acceptor"}, {"charges": "-2/-3", "above_valence_band_eV": 0.0, "below_conduction_band_eV": 0.52, "kind": "shallow acceptor"}]}, "structure": {"cell": {"a": 20.88, "b": 4.313, "c": 7.473, "beta": 96.87}, "sites": [["Bi", "2a", 0, 0, 0], ["Sb", "2a", 0.1931, 0, 0.3981], ["Sb", "2a", 0.4961, 0, 0.5022], ["Sb", "2a", 0.6881, 0, 0.8981], ["Te", "2a", 0.095, 0, 0.6962], ["Te", "2a", 0.2715, 0, 0.0896], ["Te", "2a", 0.4147, 0, 0.7988], ["Te", "2a", 0.5965, 0, 0.2028], ["Te", "2a", 0.7718, 0, 0.5937], ["Te", "2a", 0.9153, 0, 0.3132]], "relaxed_in": "r²SCAN+rVV10", "starting_structure": "a calculated one from the Alexandria database"}, "ground_state": {"method": "r²SCAN+rVV10", "program": "our DFT code", "energy_above_hull_meV_per_atom": 0, "magnetic_order": "none"}, "notes_on_the_results": {"notes": ["Charges from +3 to −3 were calculated, in a supercell of 50 atoms whose images lie 11.4 Å apart. There, at one mean-value k-point, away from Γ, VASP relaxed 39 defect structures with PBEsol, and then, with r²SCAN+rVV10, the best at each charge that the defect held. A relaxation stops, often at its first step in the second functional, once it is predicted to gain under 4 meV more in the first or 8 meV in the second, and that gain is counted. One that runs out of steps may have up to 50 meV left. The size correction (after Kumagai and Oba) uses a static permittivity of 24 to 196 by axis, from our DFT code's perturbation theory with r²SCAN. That functional gives this crystal a direct gap of only 0.38 eV, so the permittivity is a rough one, from a coarse k-mesh that avoids the points of high symmetry.", "VASP then ran HSE06 on four of the defect's structures and on the perfect cell, with the atoms held. Those are the states that were stable in r²SCAN or might become so, and the hybrid hasn't tested any other charge. The valence-band top is the perfect cell's highest level, moved by HSE06's own step from its k-point to the true top, and the gap of 0.5 eV is HSE06's by our DFT code. These values leave out spin–orbit coupling, which narrows the ground state's gap by 0.29 eV. The step from the perfect cell's highest filled level to the valence-band top is 0.43 eV, by two HSE06 runs in our DFT code on r²SCAN+rVV10's structures: the perfect supercell at its one k-point, and the crystal's own cell on a k-mesh. Having only one k-point shifts that level, usually downwards through the exact exchange, and counting the step from it cancels that error.", "A hybrid can put a charge's structures and spins in another order than r²SCAN+rVV10 does, and tends to favour bonds between anions. So any other one that r²SCAN+rVV10 had relaxed was to be repeated too, if by r²SCAN+rVV10's differences of energy it would come within 0.2 eV of being stable in HSE06, within 0.5 eV at a charge that HSE06 hadn't yet run, or within 0.8 eV where it has more such bonds than r²SCAN+rVV10's choice. That added one run, at a charge of +1, but that changes none of the stable states. One further state at a charge of +2 was left out, since r²SCAN+rVV10 holds its carriers only loosely. It may be stable all the same.", "As the Fermi level rises through the gap, the defect's charge goes from 0 to −1, then −2, then −3. (0/−1) is shallow: no deeper state of its hole was found, and a hydrogen-like model with a calculated band mass of 0.16 free-electron masses binds it by under 0.01 eV. (−1/−2) is shallow: no deeper state of its hole was found, and a hydrogen-like model with a calculated band mass of 0.16 free-electron masses binds it by under 0.01 eV. (−2/−3) is shallow: no deeper state of its hole was found, and a hydrogen-like model with a calculated band mass of 0.16 free-electron masses binds it by under 0.01 eV. No positive state was found to be stable in the gap (though the crossing (+1/−3) lies only 0.01 eV inside the valence band).", "Counting from the valence-band top, the study from r²SCAN+rVV10's energies, in the same gap, has (0/−1) shallow, under 0.01 eV from the valence-band top by a hydrogen-like model; (−1/−2) shallow, under 0.01 eV from the valence-band top by a hydrogen-like model; (−2/−3) shallow, under 0.01 eV from the valence-band top by a hydrogen-like model.", "At a charge of −3, its 6 nearest Te (at first 3.07 to 3.21 Å away) move about 0.1 Å inwards.", "In HSE06 some of the charge is in a band at a charge of −2, so that state is left out.", "These further numbers aren't settled. A state at a charge of −2 isn't counted, since some of the charge is in a band. If it is counted, then by HSE06's own states, at +1, −1, −2 and −3, (−2/−3) lies 0.32 eV inside the valence band. The energy of so spread a hole depends on the cell. At its one k-point, the perfect crystal's highest filled level lies 0.43 eV below the valence-band top, and the hole gains up to 0.08 eV by exchange with itself."]}, "run_times": {"this_property": ["Our DFT code, r²SCAN single point, 2 runs (10 atoms): 8 s (36 k-points) and 26 s (135 k-points) on 4 vCPUs (AMD EPYC).", "Our DFT code, r²SCAN single point with band energies (10 atoms, 80 k-points, bands at 130 k-points): 25 s on 16 vCPUs (AMD EPYC).", "Our DFT code, r²SCAN single point with band energies, 3 runs (10 atoms): from 19 s (64 k-points, bands at 4 k-points) to 23 s (80 k-points, bands at 5 k-points) on 4 vCPUs (AMD EPYC), summing to 63 s.", "Our DFT code, HSE06 single point with band energies (10 atoms, 64 k-points, bands at 6 k-points): 6.8 min on 16 vCPUs (AMD EPYC).", "Our DFT code, r²SCAN DFPT permittivity and Born charges with their ground state (10 atoms, 25 k-points): 2.1 min on 16 vCPUs (AMD EPYC).", "Our DFT code, r²SCAN DFPT Γ-point phonons with their ground state (10 atoms, 25 k-points): 9.8 min on 16 vCPUs (AMD EPYC).", "pydefect, finite-size charge corrections, 51 runs: 2 to 4 s each on 4 vCPUs, summing to 1.9 min.", "Our DFT code, HSE06 single point of the perfect supercell for the step to the valence-band top (50 atoms, 1 k-point): 17 s on 16 vCPUs (Intel Xeon).", "Our DFT code, HSE06 single point with band edges for the step to the valence-band top (10 atoms, 72 k-points): 25 s on 16 vCPUs (Intel Xeon).", "Its runs, timed or not, include those on the perfect crystal, and the semilocal search for the defect's structures."]}}